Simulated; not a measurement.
{"formula": "Ti6Pd5Au", "space_group": "Immm", "property": "Mössbauer parameters", "of": {"nucleus": "197Au"}, "method": {"name": "r²SCAN", "program": "dft", "known_error": "Those of linear gold(I) were 11 to 38% too small, and those of square-planar gold(III) up to 1.9 mm/s off, most of all where the measured one is near zero. These runs use the DFT code's usual PAW data, as the ground state did."}, "notes": ["The hyperfine field rests on the calculated magnetic order, leaves out its orbital and dipolar parts, which can be as large, and isn't given as a value. It has hardly been tested at this nucleus, and may be several times off.", "Spin–orbit coupling is left out, which can move the gradients at and beside Au. In our tests it moved some heavy elements' by next to nothing, and Bi's in Bi₂Se₃ by over half.", "The gradients are those of the magnetic state, whose order, uneven filling of the orbitals or slight distortion can give a site a gradient or an asymmetry that the structure's symmetry forbids.", "The line was fitted to shifts from −1.47 to +2.45 mm/s, so one outside that range may be further off.", "The remaining notes are on the crystal's structure and ground state.", "r²SCAN can give a metal moments that are too large, or that the real one lacks, and can choose the wrong order."], "structure": {"cell": {"a": 4, "b": 7.817, "c": 12.003}, "sites": [["Ti", "4g", 0, 0.2445, 0], ["Ti", "8l", 0, 0.2529, 0.3324], ["Pd", "2b", 0, 0.5, 0.5], ["Pd", "4i", 0, 0, 0.1675], ["Pd", "4j", 0.5, 0, 0.3331], ["Au", "2c", 0.5, 0.5, 0]], "relaxed_in": "r²SCAN", "starting_structure": "a calculated one from the Alexandria database"}, "values": {"sites": {"Au": {"isomer_shift_mm_per_s": null, "quadrupole_splitting_mm_per_s": -1.21, "Vzz_1e21_V_per_m2": -11.4, "asymmetry": 0.01, "Vzz_axis": "along b", "contact_hyperfine_field_T": null}}}, "ground_state": {"method": "r²SCAN", "program": "dft", "energy_above_hull_meV_per_atom": 21, "magnetic_order": "antiferromagnetic"}, "notes_on_the_results": {"notes": ["The parameters are for atoms at rest. Velocities are for the γ ray of 77.3 keV. The splitting has the sign of eQVzz, for the ground level's tabulated quadrupole moment Q of +547 mb (Stone, IAEA, INDC(NDS)-0833, 2021).", "At Au the isomer shift comes out as +4.88 mm/s.", "At Au the calculation gives a contact hyperfine field of zero.", "By Löwdin's projections in the DFT code, Au's d orbitals hold 9.53 electrons, and dxy + dx²−y² − (dxz + dyz)/2 − dz² is +0.03, with z along the axis of Vzz. These counts move charge from anions to cations, so they compare only between sites with like neighbours, and to about 0.03 electron. A positive imbalance makes Vzz more positive, but uneven p orbitals, which aren't counted, often outweigh it.", "The isomer shift is against a source in Pt, from the density at the nucleus by a straight line that is fitted to the measured shifts of 12 sites. It misses those by nearly a fifth of their range, so the shift isn't given as a value."]}, "run_times": {"this_property": ["r²SCAN single point with electric field gradients (24 atoms, 480 k-points, spin-polarised): 4.0 min on 16 vCPUs (Intel Xeon).", "r²SCAN single point with electric field gradients on a coarser k-mesh as a check (24 atoms, 240 k-points, spin-polarised): 91 s on 16 vCPUs (Intel Xeon).", "r²SCAN single point (24 atoms, 320 k-points, spin-polarised): 1.8 min on 16 vCPUs (AMD EPYC).", "Together these used 2.0 vCPU-hours."]}}